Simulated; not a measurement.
{"formula": "Tl2SrTa2O7", "space_group": "I4/mmm", "property": "effective masses", "method": {"name": "r²SCAN without spin–orbit coupling or phonons, as the bare bands' conductivity masses, averaged over each edge's carriers at 300 K", "program": "The DFT code and BoltzTraP2 26.3.1", "known_error": "In our tests against HSE06 with spin–orbit coupling, r²SCAN's mean masses were 8% off for the electrons of 12 semiconductors and 13% off for the holes of nine, which were mostly too light."}, "notes": ["A carrier's mass is the harmonic mean over directions.", "The distance to the next band is the least at one k-point, among the states within 0.1 eV of the edge.", "Spin–orbit coupling on its heavy atoms can change the masses markedly.", "Values are capped at 50 mₑ. A heavier mass is only rough, and the interpolation's noise can make it far too light.", "Coordinates of k are in the reciprocal axes of the conventional cell.", "The remaining notes are on the crystal's structure and ground state.", "The gap in r²SCAN is typically 20 to 30% too narrow, by our tests."], "values": {"electron_mass_mₑ": 0.47, "electron_masses_by_direction_mₑ": {"in the ab plane": 0.32, "along c": "over 50"}, "electron_density_of_states_mass_mₑ": 1.1, "effective_density_of_conduction_states_at_300_K_per_cm3": 2.9e+19, "conduction_bottom_at": "Γ", "distance_to_the_next_conduction_band_eV": 0.1, "hole_mass_mₑ": 1.5, "hole_masses_by_direction_mₑ": {"in the ab plane": 1.0, "along c": 9.9}, "hole_density_of_states_mass_mₑ": 4.5, "effective_density_of_valence_states_at_300_K_per_cm3": 2.4e+20, "valence_top_at": "near k = (0.46, 0, 0.23)", "distance_to_the_next_valence_band_eV": 0.0}, "structure": {"cell": {"a": 3.965, "c": 23.169}, "sites": [["Tl", "4e", 0, 0, 0.1954], ["Sr", "2a", 0, 0, 0], ["Ta", "4e", 0, 0, 0.4092], ["O", "2b", 0, 0, 0.5], ["O", "4e", 0, 0, 0.3287], ["O", "8g", 0, 0.5, 0.082]], "relaxed_in": "r²SCAN", "starting_structure": "a calculated one, made by putting other elements into a structure from the Materials Project or the Crystallography Open Database and relaxing it with the learned potential PET-OMat"}, "ground_state": {"method": "r²SCAN", "program": "dft", "energy_above_hull_meV_per_atom": 0, "magnetic_order": "none"}, "notes_on_the_results": {"notes": ["Electrons, whose edge lies at Γ: 0.32 mₑ in the ab plane and over 100000 along c, with a harmonic mean of 0.47. Their density-of-states mass, with all bands and valleys, is 1.11 mₑ. At the edge's own wavevector, the next band lies 0.11 eV higher. Among the states within 0.1 eV of the edge, that vertical distance falls to about 0.10 eV."]}, "run_times": {"this_property": ["r²SCAN single point with band energies, 2 runs (12 atoms, 49 k-points): 7 s (bands at 2 k-points) and 13 s (bands at 40 k-points) on 4 vCPUs (Intel Xeon).", "r²SCAN single point with band energies, 5 runs (12 atoms, 49 k-points): from 9 s (bands at 188 k-points) to 19 s (bands at 320 k-points) on 16 vCPUs (Intel Xeon), summing to 67 s.", "BoltzTraP2, band interpolation and Boltzmann transport (12 atoms, 4 bands, 677 irreducible k-points): 15 s on 4 vCPUs (AMD EPYC).", "Together these used 20 vCPU-minutes."]}}